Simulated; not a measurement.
{"formula": "Y4CuZn2Ga", "space_group": "R-3m", "property": "orbital make-up of the electronic states", "method": {"name": "r²SCAN, with Löwdin's projections of the states", "program": "our DFT code", "known_error": "In our tests on 61 crystals, our DFT code and VASP agreed within 0.05 eV on a centre and 1 point on a share nine times in ten, but another choice of orbitals often changes a share by 10 to 60% of itself, and typically moves a centre by 0.1 eV, or by 0.3 for an early metal's d and 0.7 for a metal's p."}, "notes": ["Our DFT code projects the states on free atoms' orbitals, made orthogonal by Löwdin's method, and our own script averages over energy, so counts and shares are approximate.", "A shell's centre is the mean energy of the middle 80% of its filled states, over all its element's atoms, and its marks are the means around their 10% and 90% points. Its count includes its share of the bonds, so a formally empty shell has one too.", "In our tests against measurement (in arXiv:1505.05245 and arXiv:2007.11150), r²SCAN put the d states of Zn and Cd 1.6 to 3.2 eV too high.", "Energies are from the Fermi level, and states are counted down to −12 eV, or −17 for Y 4d, Zn 3d, Ga 4s and Ga 4p. A shell may have gaps between its marks, so its centre is a mean and needn't be a level. Weight in a distant band can pull a mark far out, and the centre too.", "Densities of states are of both spins, and are converged to about 5%, except beside narrow peaks and in dips. Those at the Fermi level are averaged over about 0.1 eV, so beside a steep edge they take in its tail.", "The rest of the states lies in shells that aren't named, such as most elements' outer s, or in no orbital, as between the atoms. Most metals' empty p shells aren't projected on, so their neighbours' counts and shares take in part of that weight.", "The d shell of Y is wide enough to take in part of the neighbours' states, so its weight in the filled states and at the Fermi level can be too high."], "structure": {"cell": {"a": 5.01, "c": 24.564}, "sites": [["Y", "6c", 0, 0, 0.1229], ["Y", "6c", 0, 0, 0.373], ["Cu", "3a", 0, 0, 0], ["Zn", "6c", 0, 0, 0.2502], ["Ga", "3b", 0, 0, 0.5]], "relaxed_in": "r²SCAN", "starting_structure": "a calculated one from the Alexandria database"}, "values": {"filled_shells": {"Y 4d": {"electrons_per_atom": 2.3, "centre_eV": -1.89, "lower_mark_eV": -4.9, "upper_mark_eV": -0.2}, "Cu 3d": {"electrons_per_atom": 9.7, "centre_eV": -3.05, "lower_mark_eV": -3.2, "upper_mark_eV": -2.7}, "Zn 3d": {"electrons_per_atom": 9.9, "centre_eV": -7.31, "lower_mark_eV": -7.4, "upper_mark_eV": -7.3}, "Ga 4s": {"electrons_per_atom": 1.2, "centre_eV": -6.35, "lower_mark_eV": -7.5, "upper_mark_eV": -4.1}, "Ga 4p": {"electrons_per_atom": 2.7, "centre_eV": -1.88, "lower_mark_eV": -4.4, "upper_mark_eV": -0.5}}, "states_at_the_fermi_level_per_eV_per_atom": 0.77, "mean_states_per_eV_per_atom_in_ranges_from_the_fermi_level": {"−1.5 to 0 eV": 0.61, "−0.3 to 0 eV": 0.73, "0 to 0.3 eV": 0.82, "0 to 1.5 eV": 0.68}, "shares_at_the_fermi_level_percent": {"Y 4d": 71, "Ga 4p": 6, "Cu 3d": 3, "Zn 3d": 1, "the rest": 19}, "states_at_the_fermi_level_per_eV_per_atom_of_its_element": {"Y 4d": 1.1, "Cu 3d": 0.17, "Zn 3d": 0.017, "Ga 4s": 0.026, "Ga 4p": 0.4}}, "ground_state": {"method": "r²SCAN", "program": "our DFT code", "energy_above_hull_meV_per_atom": 36, "magnetic_order": "none"}, "notes_on_the_results": {"notes": ["Within 1.5 eV of the Fermi level the density of states, per eV and atom and averaged over about 0.1 eV, is highest (1.31) at the upper end of that range. Within 1.5 eV of the Fermi level it is lowest (0.19) at +0.85 eV."]}, "run_times": {"this_property": ["Our DFT code, r²SCAN single point with density of states (8 atoms, 8×8×8 k-mesh, 15×15×15 k-mesh for the density of states): 25 s on 16 vCPUs (AMD EPYC)."]}}